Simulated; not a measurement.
{"formula": "YICl", "space_group": "C2/m", "property": "band gap", "method": {"name": "HSE06, without phonons or spin–orbit coupling, but for the values that name the coupling", "program": "dft", "known_error": "We have no test on such magnets, and in our tests on 44 magnetic insulators of 3d metals HSE06 missed the measured gap by 0.7 eV on average."}, "notes": ["Whether the gap is direct is judged in the zone of the magnetic cell, which is twice as large as the crystal's primitive cell and folds its bands.", "That is with the moments along c, and is only an estimate, since a magnet's band edges may be other states in the two methods.", "The remaining notes are on the crystal's structure and ground state.", "r²SCAN+rVV10 can choose the wrong magnetic order, or give one to a crystal that really has none."], "structure": {"cell": {"a": 14.792, "b": 3.928, "c": 6.766, "beta": 106.86}, "sites": [["Y", "4i", 0.249, 0, 0.2833], ["I", "4i", 0.4101, 0, 0.6954], ["Cl", "4i", 0.154, 0, 0.8591]], "relaxed_in": "r²SCAN+rVV10", "starting_structure": "a calculated one from the Alexandria database"}, "values": {"band_gap_eV": 1.03, "gap_type": "indirect", "least_direct_gap_eV": 1.16, "band_gap_with_spin_orbit_eV": 1.01, "sizes_of_the_largest_moments_within_atomic_spheres_μB": {"Y": 0.34}}, "ground_state": {"method": "r²SCAN+rVV10", "program": "dft", "energy_above_hull_meV_per_atom": 44, "band_gap_eV": 0.7, "band_gap_with_spin_orbit_eV": 0.67, "magnetic_order": "antiferromagnetic"}, "notes_on_the_results": {"notes": ["The gap with spin–orbit coupling is HSE06's, less the 0.02 eV that the coupling takes from the gap in r²SCAN+rVV10 on this structure.", "The remaining notes are on the crystal's structure and ground state.", "The crystal's relaxation began in space group P-1 with 6 atoms in the primitive cell, and ended within 0.03 Å of the higher symmetry of space group C2/m."]}, "run_times": {"this_property": ["HSE06 single point with band energies (12 atoms, 24 k-points, bands at 6 k-points, spin-polarised): 73 s on 16 vCPUs (Intel Xeon)."]}}